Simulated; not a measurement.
{"formula": "GdI3", "space_group": "C2/m", "property": "orbital make-up of the electronic states", "method": {"name": "r²SCAN+rVV10, with Löwdin's projections of the states", "program": "our DFT code", "known_error": "In our tests on 61 crystals, our DFT code and VASP agreed within 0.05 eV on a centre and 1 point on a share nine times in ten, but another choice of orbitals often changes a share by 10 to 60% of itself, and typically moves a centre by 0.1 eV, or by 0.3 for an early metal's d and 0.7 for a metal's p."}, "notes": ["Our DFT code projects the states on free atoms' orbitals, made orthogonal by Löwdin's method, and our own script averages over energy, so counts and shares are approximate.", "A shell's centre is the mean energy of the middle 80% of its filled states, over all its element's atoms, and its marks are the means around their 10% and 90% points. Its count includes its share of the bonds, so a formally empty shell has one too.", "r²SCAN puts Gd's filled 4f states about 3 eV too high, and its empty ones too low.", "Energies are from the valence-band top, and states are counted down to −12 eV, or −17 for Gd 5d and I 5p. A shell may have gaps between its marks, so its centre is a mean and needn't be a level. Weight in a distant band can pull a mark far out, and the centre too.", "The shares of the highest filled and the lowest empty state are means over any states that are degenerate with them. Those within 0.3 eV can differ, since a flatter band nearby can outweigh that state.", "The rest of the states lies in shells that aren't named, such as most elements' outer s, or in no orbital, as between the atoms. Most metals' empty p shells aren't projected on, so their neighbours' counts and shares take in part of that weight.", "The d shell of Gd is wide enough to take in part of the neighbours' states, so its weight in the filled states can be too high.", "These states are calculated without spin–orbit coupling, which would split Gd 4f and I 5p.", "The remaining notes are on the crystal's structure and ground state.", "The gap of a halide in r²SCAN+rVV10 is typically 25 to 35% too narrow, by our tests.", "With spin–orbit coupling a gap in r²SCAN+rVV10 is usually too narrow, so it needn't be nearer the real one than the gap without.", "r²SCAN+rVV10 can choose the wrong magnetic order, or give one to a crystal that really has none."], "values": {"filled_shells": {"Gd 5d": {"electrons_per_atom": 1.8, "centre_eV": null, "lower_mark_eV": null, "upper_mark_eV": -0.9}, "Gd 4f": {"electrons_per_atom": 7.1, "centre_eV": -4.53, "lower_mark_eV": -4.5, "upper_mark_eV": -4.5}, "I 5p": {"electrons_per_atom": 5.3, "centre_eV": -1.33, "lower_mark_eV": -2.4, "upper_mark_eV": -0.4}}, "shares_within_0.3_eV_of_the_valence_band_top_percent": {"I 5p": 96, "Gd 5d": 2, "Gd 4f": 2, "the rest": 1}, "shares_within_0.3_eV_of_the_conduction_band_bottom_percent": {"Gd 4f": 96, "Gd 5d": 2, "I 5p": 1, "the rest": 1}, "shares_of_the_highest_filled_state_percent": {"I 5p": 97, "Gd 5d": 2, "Gd 4f": 1}, "shares_of_the_lowest_empty_state_percent": {"Gd 4f": 95, "Gd 5d": 3, "I 5p": 1, "the rest": 1}}, "structure": {"cell": {"a": 7.569, "b": 13.096, "c": 7.444, "beta": 109.8}, "sites": [["Gd", "4g", 0, 0.1665, 0], ["I", "4i", 0.2407, 0, 0.2548], ["I", "8j", 0.2463, 0.1704, 0.7495]], "relaxed_in": "r²SCAN+rVV10", "starting_structure": "a calculated one from the Alexandria database"}, "ground_state": {"method": "r²SCAN+rVV10", "program": "our DFT code", "energy_above_hull_meV_per_atom": 0, "magnetic_order": "antiferromagnetic"}, "notes_on_the_results": {"notes": ["Part of Gd 5d lies far down, among the s bands, which pull its lower mark down to −10.2 eV, and can pull its centre too, which comes out at −2.45 eV, so neither is given as a value."]}, "run_times": {"this_property": ["Our DFT code, r²SCAN+rVV10 single point with density of states (8 atoms, 4×4×4 k-mesh, 648-point k-mesh for the density of states, spin-polarised): 2.4 min on 16 vCPUs (Intel Xeon)."]}}